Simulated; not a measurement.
{"title": "On bare rutile SnO₂(110), NbF₅ converts the oxide: one Sn atom leaves with F ligands, and the rest of the reagent stays", "sort": "conversion", "process": "A model of a step in thermal atomic layer etching. Materials and reagents are varied systematically, so this pair needn't be a known or workable etch.", "surface": "bare rutile SnO₂(110). The reacting atom is one of the top Sn atoms, chosen for its low coordination. It starts with 5 O as neighbours.", "notation": "Each energy is that of its equation's right side less the left, so it's negative where energy is released. What isn't in square brackets is a gas.", "series": [{"series": "On oxides, NbF₅ converts the oxide: a metal atom leaves with F ligands, and the rest of the reagent stays", "what_changes": "the surface", "here": "bare rutile SnO₂(110)"}, {"series": "On the (110) face of a rutile dioxide, NbF₅ converts the oxide: a metal atom leaves with F ligands, and the rest of the reagent stays", "what_changes": "the compound", "here": "SnO₂"}, {"series": "On bare rutile SnO₂(110), a reagent converts the oxide: one Sn atom leaves with F ligands, and the rest of the reagent stays", "what_changes": "the reagent", "here": "NbF₅"}], "method": {"slab": "The slab was cut from the bulk crystal, with 4 trilayers, of which the lowest 2 are held. Its back is bare and relaxed. For this record DFT relaxed all but the 72 held atoms of the slab's 144 (Sn₄₈O₉₆), in a periodic cell of 11.71 by 11.71 Å at 70° (1.29 nm²) that is 32.5 Å high.", "dft": "Plane-wave PAW DFT in our DFT code, with a cutoff of 570 eV (around which the plane waves fade out), the Γ point alone, Gaussian smearing of 0.02 eV and a dipole correction. Each gas is one molecule in a box, at the same cutoff. Structures were converged on r²SCAN+rVV10's own forces, to 0.03 eV/Å unless a doubt says otherwise, by our optimiser, in which a learned potential only chooses the next point. Each energy is then a single point with a search for lower electronic states, magnetic ones included. The values in HSE06-D3(BJ), rev-vdW-DF2, RPBE and ωB97M-V are such single points on r²SCAN+rVV10's structures, and not those methods' own minima or saddles. RPBE has no dispersion term, so can put a state that dispersion binds, as it does a large adsorbed molecule, far too high.", "search": "Each changed surface was searched with the potential PET-MAD-S 1.6, learned from r²SCAN without spin, with D3(BJ) added, in 480 relaxations from random starts, short hot dynamics, ligands placed anew and hops of anions. Only forms in which every ligand is whole and bonded to some metal atom or the new centre, and no other metal atom has moved by over 1.6 Å, were counted. Those counts include a deeper search, from new starts and with more moves of anions, for the surface with 1 Nb in place of its Sn atom, and 1 F adsorbed. Molecules' shapes and spins were searched with the learned potential OrbMol-v2. DFT relaxed the lowest one or few of each, and its own lowest is given. A lower form may exist."}, "known_errors": ["This sort of step hasn't been checked against measurements on surfaces.", "A search with twice the effort and another seed led DFT to a form of one of the changed surfaces over 0.1 eV lower in 11 of 46 repeated cases (by up to 1.33 eV). Those repeats were made without any deeper search. On halides, slabs with 1.5 to 2.1 times the atoms changed 12 cases' energies by 0.076 eV on average (2.1% of their mean size), and by at most 0.22. VASP, on the same structures and where it found the same total moments, changed 26 cases' energies by 0.035 eV on average (1.3% of their mean size), and by at most 0.18. A finer k-mesh changed 24 cases' energies by 0.007 eV on average (0.2% of their mean size), and by at most 0.08.", "With two or more ligands on the atom, one search alone can miss a far lower form. ", "Molecules and crystals passed our check of the changes between like cases, against measured or tabulated enthalpies, which include the vibrations that these energies lack. r²SCAN+rVV10's mean errors, with their shares of the enthalpies' mean size, were 0.17 eV (5%) for 19 sublimations of halides, 0.10 eV (9%) for 13 gaseous dimers and adducts, 0.31 eV (33%) for 9 gas reactions that each exchange two to four F for Cl (half of it from InF₃ alone) and 0.33 eV (35%) for 4 reactions that form gaseous acetylacetonates. In the first two groups its values mostly lie above the enthalpies. On r²SCAN+rVV10's structures the four shares were 4, 8, 50 and 52% in HSE06-D3(BJ); 11, 10, 39 and 46% in rev-vdW-DF2; 43, 42, 41 and 53% in RPBE; 4, 5, 35 and 24% in ωB97M-V.", "Energies are electronic ones, extrapolated to no smearing, with no zero-point, thermal or entropy terms and no spin–orbit coupling. They hold for this slab and coverage, and the slab's size wasn't varied for this case.", "These are differences between minima. No barrier was calculated, nor any decomposition of the ligands, and each gas is the one written molecule, though some would condense or form larger ones.", "A conversion counts from the free reagent and the bare surface, so it includes the binding of all that stays. The merely adsorbed reagent may lie far lower, so a negative value doesn't show that the oxide is etched."], "doubts": ["Binding on this face changes with the number of layers. On the bare slab, split water is bound about 0.1 eV (6%) more weakly than with five or six."], "values": [{"quantity": "energy of the conversion", "definition": "[the starting surface] + NbF₅ → [the surface with 1 Nb in place of its Sn atom, and 1 F adsorbed] + SnF₄", "eV": {"r²SCAN+rVV10": 0.75, "HSE06-D3(BJ)": 0.61, "rev-vdW-DF2": 0.74, "RPBE": 0.69, "ωB97M-V": 0.55}, "agreement": "The 4 methods with dispersion agree on the sign, and span 0.20 eV, or 27% of r²SCAN+rVV10's value. RPBE, without dispersion, has the same sign as r²SCAN+rVV10."}], "notes": ["In the converted surface, 1 of the surface's own O has changed site. That state's energy includes this, on which the methods can differ much."], "states": {"about": "All of these are r²SCAN+rVV10's, unless a key names another method. An atom's number is its place in the cell, and a bonded neighbour is any atom within about 1.3 times the sum of the covalent radii. A slab's gap and edges are those of the whole thin slab at its k-points, surface states and underside included, so they aren't the material's own. Where a molecule has no bound empty level, its LUMO is a state of its box. The dipole is the whole cell's, and is positive where its positive end is on top. Numbers differ from state to state. Positions are those of the reacting atom, its ligands and their bonded neighbours, or of the atoms around a vacancy, with the vacuum along +z.", "each": [{"state": "the starting surface", "formula": "Sn₄₈O₉₆", "bonded_neighbours_Å": {"Sn116": "O104 1.98, O127 2.05, O128 2.05, O134 2.05, O133 2.05"}, "bonds_that_tie_it_to_the_surface_Å": {"Sn116": [1.98, 2.05, 2.05, 2.05, 2.05]}, "bader_charges_e": {"Sn116": 2.53}, "gap_eV": {"r²SCAN+rVV10": 1.44, "HSE06-D3(BJ)": 2.43}, "band_edges_from_the_vacuum_eV": {"r²SCAN+rVV10": {"highest_filled": -7.84, "lowest_empty": -6.4}, "HSE06-D3(BJ)": {"highest_filled": -8.65, "lowest_empty": -6.22}}, "dipole_e_Å": -0.02, "positions_Å": "O104 12.41 4.58 15.33; Sn116 12.40 4.58 17.31; O127 10.38 4.69 17.60; O128 13.00 6.52 17.60; O133 11.81 2.64 17.60; O134 14.43 4.48 17.60"}, {"state": "NbF₅", "formula": "NbF₅", "bonded_neighbours_Å": {"Nb1": "F4 1.84, F6 1.84, F5 1.84, F3 1.87, F2 1.87"}, "bader_charges_e": {"Nb1": 3.08, "F6": -0.6}}, {"state": "the surface with 1 Nb in place of its Sn atom, and 1 F adsorbed", "formula": "NbSn₄₇O₉₆F", "other_starts_relaxed_by_dft_lie_higher_by_eV": [0.0, 0.0, 0.39], "bonded_neighbours_Å": {"Nb144": "O139 1.68, O127 2.04, O126 2.04, O133 2.25, O132 2.25, O142 2.36, O104 2.56"}, "bonds_that_tie_it_to_the_surface_Å": {"Nb144": [2.04, 2.04, 2.25, 2.25, 2.36, 2.56]}, "ligands'_bonds_to_metal_atoms_Å": ["F: F145–Sn120 2.10, F145–Sn121 2.10"], "bader_charges_e": {"Nb144": 2.73, "F145": -0.75}, "gap_eV": {"r²SCAN+rVV10": 1.48, "HSE06-D3(BJ)": 2.48}, "band_edges_from_the_vacuum_eV": {"r²SCAN+rVV10": {"highest_filled": -7.86, "lowest_empty": -6.38}, "HSE06-D3(BJ)": {"highest_filled": -8.67, "lowest_empty": -6.19}}, "dipole_e_Å": -0.02, "positions_Å": "O104 12.37 4.63 15.42; Sn120 12.93 0.93 17.59; Sn121 15.66 2.84 17.59; O126 10.25 4.56 17.52; O127 13.17 6.60 17.52; O132 11.84 2.67 17.59; O133 14.40 4.46 17.59; O139 12.44 4.53 19.59; O142 10.92 6.71 18.62; Nb144 12.22 4.85 17.96; F145 14.35 1.80 18.87"}, {"state": "SnF₄", "formula": "SnF₄", "bonded_neighbours_Å": {"Sn1": "F5 1.88, F4 1.88, F2 1.88, F3 1.88"}, "bader_charges_e": {"Sn1": 2.72, "F2": -0.68, "F3": -0.68, "F4": -0.68, "F5": -0.68}, "homo_lumo_gap_eV": {"r²SCAN+rVV10": 6.39, "HSE06-D3(BJ)": 7.95}, "positions_Å": "Sn1 8.10 8.09 7.92; F2 9.22 9.13 6.82; F3 6.78 7.26 6.86; F4 7.26 9.20 9.19; F5 9.11 6.78 8.81"}]}, "run_times": ["r²SCAN+rVV10 relaxation in our DFT code, with the learned potential PET-MAD choosing the steps, 5 runs (144 to 145 atoms): 51 to 282 s each on 16 vCPUs (AMD EPYC, Intel Xeon).", "r²SCAN+rVV10 single point in our DFT code, with a search for lower electronic states, 5 runs (144 to 145 atoms): 75 to 360 s each on 16 vCPUs (AMD EPYC, Intel Xeon).", "search for low forms with the learned potential PET-MAD and D3(BJ), 4 runs (145 to 147 atoms): 2,879 to 3,971 s each on 16 vCPUs (AMD EPYC, Intel Xeon).", "search for low forms with the learned potential PET-MAD and D3(BJ) (144 atoms): 1,638 s on 32 vCPUs (Intel Xeon).", "rev-vdW-DF2 single point in our DFT code, with a search for lower electronic states, 2 runs (144 to 145 atoms): 55 to 150 s each on 16 vCPUs (AMD EPYC, Intel Xeon).", "RPBE single point in our DFT code, with a search for lower electronic states, 2 runs (144 to 145 atoms): 53 to 66 s each on 16 vCPUs (AMD EPYC, Intel Xeon).", "HSE06-D3(BJ) single point in our DFT code, with a search for lower electronic states (144 atoms): 14 s on one H200.", "ωB97M-V single point in our DFT code, with a search for lower electronic states (144 atoms): 31 s on one H200.", "search for a molecule's low forms with the learned potential OrbMol-v2, 2 runs (5 to 6 atoms): 13 to 16 s each on 8 vCPUs (AMD EPYC).", "r²SCAN+rVV10 relaxation of a molecule in our DFT code, with the learned potential OrbMol-v2 choosing the steps, 2 runs (5 to 6 atoms): 15 to 16 s each on 16 vCPUs (AMD EPYC).", "r²SCAN+rVV10 single point of a molecule in our DFT code, with a search for lower electronic states, 2 runs (5 to 6 atoms): 35 to 39 s each on 8 vCPUs (AMD EPYC).", "rev-vdW-DF2 single point of a molecule in our DFT code, with a search for lower electronic states, 2 runs (5 to 6 atoms): 20 s each on 8 vCPUs (AMD EPYC).", "RPBE single point of a molecule in our DFT code, with a search for lower electronic states, 2 runs (5 to 6 atoms): 10 to 11 s each on 8 vCPUs (AMD EPYC).", "HSE06-D3(BJ) single point of a molecule in our DFT code, with a search for lower electronic states, 2 runs (5 to 6 atoms): 10 to 12 s each on one H200.", "ωB97M-V single point of a molecule in our DFT code, with a search for lower electronic states, 2 runs (5 to 6 atoms): 12 to 13 s each on one H200.", "HSE06-D3(BJ) single point in our DFT code, with a search for lower electronic states (145 atoms): 591 s on 16 vCPUs (Intel Xeon).", "ωB97M-V single point in our DFT code, with a search for lower electronic states (145 atoms): 3,825 s on 16 vCPUs (Intel Xeon)."]}